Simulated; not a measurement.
{"material": "amorphous SiO₂/largely crystalline HfO₂ with an oxide layer of 75% Sr and 25% Al", "family": "dipole layers between amorphous silica and largely crystalline hafnia", "design": {"dopant": "Al", "codopant": "Sr", "share": 75}, "added_cations_1e14_per_cm2": {"Al": 1.81, "Sr": 5.44}, "method": "Learned potentials made this structure. NEP89 quenched the two films, and PET-MAD relaxed them, and then, with every mass set to 25 u, melted the middle of the stack at 5000 K, held it at 3200 K for 4.5 ps, cooled it to 1400 K in 9 ps and then to 100 K, and relaxed it. r²SCAN at 500 eV (PAW, Γ point, dipole correction) then relaxed it for up to 12 steps, towards 0.12 eV/Å. Atoms tagged 0 stayed where the potentials put them, and those tagged 2 moved as one body. The undoped stacks' and crystalline oxides' values were calculated beforehand in the DFT code, with the same PAW files. A threshold shift is the vacuum step of a blank, which is the same stack with a layer of HfO₂, less this stack's.", "check_against_measurements": "This method missed its check: for six elements, differences between mean shifts were 0.32 V off, where 0.25 was allowed and predicting no change gives 0.44. That supports a large change's direction, and not its size. The other quantities are unchecked. Measured with Al alone, in other stacks: +40 mV for each 10¹⁴/cm² (Suarez-Segovia et al., IEEE Electron Device Letters), and +0.12 V for 0.56 nm of its oxide (Zheng et al., IEEE Transactions on Electron Devices, 2022). Measured with Sr alone, in other stacks: the most negative of five caps of unknown dose (Kirsch et al., Applied Physics Letters, 2008), whose shifts were 0.25 to 0.6 V in size (Sivasubramani et al., VLSI Symposium 2007).", "limits": "There is no silicon channel, gate metal or fixed charge, and the layer was put at the interface by hand. The potentials have no explicit long-range electrostatics. PET-MAD's energies favour large dipoles more than r²SCAN's do, so it probably exaggerates differences between layers. The slab's free faces can set its gap. The melt's height is fixed by an assumed volume for each oxide, which the added thickness mostly repeats.", "note": "This is one small glass. Its step scatters from glass to glass by 0.6 to 1.2 V, depending on the layer, so only the mean of many is a prediction. A state's shares are as the DFT code divides it among the atoms, and another division would give other shares.", "zero_of_the_shifts": "The blank only adds HfO₂ to HfO₂, which should shift nothing, yet its vacuum step lies 0.26 ± 0.05 V from that of the stack with no layer, for an unknown cause. So the zero of these shifts is unsure by about that much, and those from the blank were mostly more negative than the measured ones.", "threshold_shift_of_all_cells_V": {"mean": -0.864, "standard_error": 0.083, "cells": 128, "mean_from_the_stack_with_no_layer": -0.599}, "r2SCAN": {"vacuum_step_hafnia_less_silica_eV": 0.198, "slab_gap_eV": 3.495, "highest_filled_state_shares": {"O": 0.93, "Si": 0.0, "Hf": 0.01, "Al": 0.0, "Sr": 0.06}, "lowest_empty_state_shares": {"O": 0.67, "Si": 0.14, "Hf": 0.02, "Al": 0.0, "Sr": 0.17}, "threshold_shift_V": -1.488, "largest_force_left_eV_per_angstrom": 0.048, "dopants": {"Al": {"effective_coordination_number": 4.09, "oxygen_bond_angstrom": 1.812, "share_of_its_oxygens_on_Si": 0.11, "share_of_its_oxygens_on_Hf": 0.78}, "Sr": {"effective_coordination_number": 4.14, "oxygen_bond_angstrom": 2.477, "share_of_its_oxygens_on_Si": 0.42, "share_of_its_oxygens_on_Hf": 0.63}}, "Si_O_Si_bridges": 44, "oxygens_on_one_Si": 8, "O_O_bonds": 0}, "structure_from_the_learned_potentials": {"cell_angstrom": [10.5, 10.5, 29.0], "elements": "O O O Si O Si Si Si Si O O O Si O O Si O O Si O Si O O Si O Si O Si O Si O O O O O Si O O Si O Si O O O O O O Si O O O O O O O Si O Si Si Si Si O Si O O O O O Si O O O O Hf O Hf Hf O O O O O O O O O Hf Hf O O O Hf O Hf O O O O Hf O Hf O O O Hf O Hf Hf O O O O Hf Hf Hf O Hf Hf O Hf O O O Hf Hf Hf O O O Hf O Hf O O O O O O O O Hf O O O Al Sr O O O O O Al Sr O Sr Sr O O Sr Sr O", "tags": "10100111100101111100001100001000111111010101001000010001111010110101010022122122122221112121112222212211211121221221111211112212122111212111122211111111111111111", "positions_angstrom": [[2.821, 5.216, 10.193], [8.64, 5.703, 7.542], [2.33, 9.831, 9.18], [5.654, 4.928, 6.732], [6.681, 10.021, 8.842], [6.26, 1.061, 9.082], [0.929, 4.245, 12.85], [2.666, 6.34, 11.351], [1.566, 4.79, 9.225], [6.353, 4.644, 8.179], [8.553, 8.902, 7.424], [1.562, 2.928, 12.144], [1.719, 0.686, 8.523], [7.527, 1.427, 16.058], [9.229, 6.363, 11.298], [8.525, 0.921, 10.683], [5.228, 1.033, 10.331], [9.798, 4.245, 12.447], [2.967, 1.622, 5.954], [2.766, 3.223, 5.643], [8.082, 9.222, 8.921], [2.188, 3.916, 8.012], [7.951, 7.859, 9.72], [0.961, 1.592, 11.338], [8.873, 7.211, 5.395], [7.969, 4.474, 8.389], [9.904, 9.843, 5.383], [2.728, 4.519, 6.597], [8.522, 3.033, 18.432], [0.227, 0.651, 5.924], [0.451, 7.987, 6.765], [4.494, 1.259, 5.461], [6.063, 3.479, 15.252], [9.095, 10.176, 9.798], [8.285, 4.402, 9.97], [2.917, 8.353, 9.361], [1.366, 1.67, 9.756], [6.532, 7.156, 11.632], [8.563, 2.838, 6.001], [1.534, 0.348, 12.104], [8.208, 5.837, 5.971], [7.606, 1.798, 9.66], [2.876, 1.287, 7.548], [5.238, 1.349, 13.026], [8.455, 3.114, 7.615], [5.592, 3.574, 5.867], [1.102, 4.234, 14.417], [9.53, 8.482, 6.211], [0.432, 0.506, 7.54], [6.58, 5.996, 5.924], [1.726, 0.815, 5.262], [2.035, 7.679, 10.625], [4.114, 5.325, 6.858], [0.811, 6.047, 8.551], [7.326, 1.817, 5.586], [8.114, 7.566, 11.315], [8.732, 8.62, 12.309], [5.726, 0.507, 11.82], [5.119, 7.927, 11.382], [1.43, 6.865, 7.299], [6.019, 2.144, 16.131], [1.761, 5.754, 6.148], [9.508, 4.838, 10.921], [0.352, 4.292, 10.173], [8.563, 4.352, 5.316], [4.01, 6.892, 12.095], [5.712, 1.647, 7.7], [4.457, 8.143, 9.877], [5.797, 2.002, 6.129], [7.426, 0.52, 11.847], [2.737, 7.598, 7.929], [9.898, 2.016, 5.62], [8.186, 3.044, 21.925], [9.66, 10.043, 23.309], [5.994, 2.56, 17.736], [9.662, 3.043, 23.309], [1.822, 8.293, 22.206], [1.651, 8.406, 20.107], [0.456, 4.791, 23.677], [2.936, 6.543, 21.922], [10.309, 1.604, 15.174], [5.656, 6.545, 21.728], [8.514, 1.294, 23.738], [3.263, 4.793, 23.736], [8.184, 6.546, 21.925], [4.977, 0.883, 15.906], [5.452, 3.229, 19.521], [2.931, 8.535, 18.433], [0.455, 8.294, 23.68], [2.142, 1.592, 16.373], [5.655, 10.043, 21.728], [5.613, 9.847, 19.664], [4.491, 8.055, 19.578], [0.372, 6.656, 19.567], [0.409, 3.042, 21.721], [5.704, 1.293, 23.685], [2.938, 3.043, 21.921], [8.515, 8.295, 23.738], [4.409, 3.042, 23.312], [9.525, 4.367, 16.228], [7.073, 1.294, 22.213], [3.262, 1.294, 23.735], [1.698, 4.903, 20.021], [9.652, 8.26, 19.763], [7.074, 4.794, 22.211], [1.939, 9.688, 14.806], [5.924, 6.556, 19.556], [10.492, 9.966, 19.55], [0.406, 10.042, 21.722], [6.764, 4.724, 20.08], [0.407, 6.544, 21.723], [8.516, 4.796, 23.737], [0.51, 10.346, 15.992], [7.071, 8.295, 22.215], [1.825, 4.792, 22.206], [1.396, 1.218, 20.085], [0.812, 3.18, 16.206], [2.477, 1.42, 18.379], [9.591, 4.922, 19.725], [4.406, 10.043, 23.312], [6.465, 10.082, 17.858], [0.695, 2.676, 18.167], [4.496, 5.251, 18.871], [8.6, 5.055, 17.937], [1.824, 1.294, 22.205], [9.66, 6.544, 23.309], [9.496, 10.498, 17.673], [5.704, 4.793, 23.682], [2.169, 4.517, 16.91], [4.407, 6.542, 23.312], [5.659, 3.042, 21.727], [7.922, 1.112, 18.168], [9.902, 6.527, 17.78], [6.897, 8.305, 20.12], [3.262, 8.293, 23.734], [3.841, 0.017, 18.919], [0.455, 1.294, 23.677], [6.499, 1.307, 19.967], [1.445, 9.92, 17.907], [9.216, 1.089, 19.935], [10.14, 2.902, 19.794], [2.934, 10.044, 21.922], [8.184, 10.044, 21.925], [5.703, 8.293, 23.687], [5.418, 9.69, 16.405], [5.446, 6.541, 15.926], [1.599, 5.733, 12.427], [9.989, 8.883, 15.125], [5.271, 9.416, 11.987], [6.935, 6.203, 17.801], [9.784, 1.661, 11.375], [2.758, 4.88, 18.57], [0.781, 6.536, 15.977], [6.253, 8.663, 15.283], [0.678, 8.813, 12.891], [7.937, 9.811, 14.3], [3.518, 2.991, 19.012], [4.15, 8.512, 16.842], [3.145, 1.106, 14.092], [8.393, 3.097, 14.464], [2.064, 6.74, 18.158]]}, "structure_after_r2SCAN": {"cell_angstrom": [10.5, 10.5, 29.0], "elements": "O O O Si O Si Si Si Si O O O Si O O Si O O Si O Si O O Si O Si O Si O Si O O O O O Si O O Si O Si O O O O O O Si O O O O O O O Si O Si Si Si Si O Si O O O O O Si O O O O Hf O Hf Hf O O O O O O O O O Hf Hf O O O Hf O Hf O O O O Hf O Hf O O O Hf O Hf Hf O O O O Hf Hf Hf O Hf Hf O Hf O O O Hf Hf Hf O O O Hf O Hf O O O O O O O O Hf O O O Al Sr O O O O O Al Sr O Sr Sr O O Sr Sr O", "tags": "10100111100101111100001100001000111111010101001000010001111010110101010022122122122221112121112222212211211121221221111211112212122111212111122211111111111111111", "positions_angstrom": [[2.779, 5.178, 10.211], [8.64, 5.703, 7.542], [2.294, 9.808, 9.173], [5.654, 4.928, 6.732], [6.681, 10.021, 8.842], [6.21, 1.039, 9.097], [0.802, 4.147, 12.88], [2.591, 6.278, 11.388], [1.543, 4.774, 9.224], [6.353, 4.644, 8.179], [8.553, 8.902, 7.424], [1.465, 2.855, 12.148], [1.719, 0.686, 8.523], [7.027, 1.012, 16.014], [9.246, 6.377, 11.244], [8.442, 0.924, 10.711], [5.168, 0.936, 10.333], [9.708, 4.214, 12.404], [2.967, 1.622, 5.954], [2.766, 3.223, 5.643], [8.082, 9.222, 8.921], [2.188, 3.916, 8.012], [7.919, 7.831, 9.665], [0.87, 1.539, 11.322], [8.873, 7.211, 5.395], [7.969, 4.474, 8.389], [9.904, 9.843, 5.383], [2.728, 4.519, 6.597], [7.97, 2.612, 18.372], [0.227, 0.651, 5.924], [0.451, 7.987, 6.765], [4.494, 1.259, 5.461], [5.503, 3.048, 15.26], [9.048, 10.169, 9.844], [8.247, 4.41, 9.967], [2.865, 8.323, 9.387], [1.346, 1.658, 9.754], [6.457, 6.927, 11.472], [8.563, 2.838, 6.001], [1.362, 0.241, 12.05], [8.208, 5.837, 5.971], [7.536, 1.8, 9.675], [2.876, 1.287, 7.548], [5.033, 1.133, 13.04], [8.455, 3.114, 7.615], [5.592, 3.574, 5.867], [0.85, 4.042, 14.447], [9.53, 8.482, 6.211], [0.432, 0.506, 7.54], [6.58, 5.996, 5.924], [1.726, 0.815, 5.262], [1.978, 7.623, 10.635], [4.114, 5.325, 6.858], [0.811, 6.047, 8.551], [7.326, 1.817, 5.586], [8.009, 7.469, 11.249], [8.448, 8.541, 12.309], [5.654, 0.396, 11.828], [5.085, 7.795, 11.352], [1.43, 6.865, 7.299], [5.509, 1.694, 16.114], [1.761, 5.754, 6.148], [9.488, 4.827, 10.902], [0.306, 4.264, 10.127], [8.563, 4.352, 5.316], [3.956, 6.818, 12.093], [5.712, 1.647, 7.7], [4.403, 8.102, 9.882], [5.797, 2.002, 6.129], [7.346, 0.57, 11.889], [2.737, 7.598, 7.929], [9.898, 2.016, 5.62], [7.577, 2.629, 21.906], [9.05, 9.628, 23.291], [5.441, 2.068, 17.718], [9.052, 2.628, 23.291], [1.213, 7.878, 22.188], [1.068, 8.023, 20.081], [-0.154, 4.376, 23.659], [2.326, 6.128, 21.903], [9.861, 1.275, 15.092], [5.047, 6.13, 21.709], [7.905, 0.879, 23.72], [2.654, 4.378, 23.717], [7.575, 6.131, 21.907], [4.508, 0.406, 15.85], [4.922, 2.791, 19.509], [2.382, 8.15, 18.451], [-0.154, 7.878, 23.662], [1.674, 1.263, 16.367], [5.046, 9.628, 21.71], [5.063, 9.441, 19.646], [3.948, 7.647, 19.552], [-0.19, 6.236, 19.535], [-0.2, 2.627, 21.703], [5.094, 0.878, 23.666], [2.328, 2.628, 21.903], [7.906, 7.88, 23.72], [3.8, 2.627, 23.293], [9.017, 3.942, 16.129], [6.464, 0.879, 22.195], [2.653, 0.879, 23.716], [1.144, 4.493, 20.004], [9.089, 7.85, 19.677], [6.465, 4.379, 22.193], [1.546, 9.507, 14.728], [5.389, 6.139, 19.55], [9.938, 9.55, 19.509], [-0.203, 9.627, 21.704], [6.186, 4.296, 20.075], [-0.202, 6.128, 21.704], [7.907, 4.381, 23.719], [0.1, 10.052, 15.95], [6.462, 7.879, 22.196], [1.215, 4.376, 22.188], [0.809, 0.839, 20.054], [0.341, 2.857, 16.168], [1.936, 1.048, 18.383], [9.038, 4.5, 19.664], [3.797, 9.628, 23.294], [5.918, 9.645, 17.827], [0.151, 2.302, 18.108], [3.972, 4.872, 18.788], [8.086, 4.629, 17.859], [1.214, 0.878, 22.187], [9.051, 6.128, 23.291], [8.98, 10.114, 17.585], [5.095, 4.377, 23.664], [1.687, 4.148, 16.923], [3.798, 6.127, 23.294], [5.05, 2.627, 21.709], [7.39, 0.685, 18.141], [9.395, 6.087, 17.72], [6.333, 7.894, 20.096], [2.653, 7.878, 23.715], [3.29, -0.373, 18.92], [-0.154, 0.879, 23.659], [5.945, 0.893, 19.956], [0.928, 9.561, 17.87], [8.648, 0.661, 19.879], [9.587, 2.48, 19.751], [2.325, 9.628, 21.904], [7.574, 9.629, 21.907], [5.094, 7.878, 23.668], [4.87, 9.204, 16.383], [4.833, 6.023, 16.009], [1.546, 5.617, 12.465], [9.661, 8.508, 15.103], [5.382, 9.259, 11.964], [6.421, 5.764, 17.794], [9.71, 1.688, 11.334], [2.232, 4.497, 18.58], [0.314, 6.234, 15.957], [5.726, 8.145, 15.302], [0.372, 8.703, 12.839], [7.494, 9.333, 14.458], [2.982, 2.606, 19.037], [3.556, 8.082, 16.815], [2.842, 0.899, 14.093], [7.862, 2.632, 14.391], [1.528, 6.348, 18.176]]}, "run_times": ["melt and quench of 2 cells with the learned potential PET-MAD, 64 runs (161 atoms): 2,512 to 5,317 s each on 4 vCPUs (AMD EPYC, Intel Xeon).", "r²SCAN relaxation, 128 runs (161 atoms): 124 to 1,238 s each on 16 vCPUs (AMD EPYC, Intel Xeon).", "HSE06 single point, 4 runs (161 atoms): 548 to 778 s each on 16 vCPUs (AMD EPYC, Intel Xeon)."]}